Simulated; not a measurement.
{"formula": "La3SbO7", "space_group": "P-1", "property": "elastic stiffness", "method": {"name": "r²SCAN, from the stresses under strains of about 1% with the atoms relaxed, at 0 K", "program": "dft", "known_error": "In our tests of r²SCAN on semiconductors and insulators without moments, the bulk modulus was typically 6% from the measured one (167 crystals), and the shear modulus 4%, mostly too high (57)."}, "notes": ["The constants are the independent ones, in Voigt's notation, with x along a and y in the plane of a and b.", "The first three moduli are a polycrystal's, as Hill's means of Reuss's and Voigt's bounds, and they give the sound speeds and the Debye temperature. The hydrostatic bulk modulus is a single crystal's, in the limit of zero pressure. The minimum conductivity is Cahill's estimate of what vibrations alone would carry in the same solid fully disordered, at high temperature, and isn't the crystal's.", "An elastically stable crystal can still have unstable vibrations.", "The values leave out spin–orbit coupling.", "The remaining notes are on the crystal's structure and ground state.", "The gap in r²SCAN is typically 20 to 30% too narrow, by our tests."], "structure": {"cell": {"a": 6.716, "b": 6.735, "c": 7.866, "alpha": 73.1, "beta": 89.93, "gamma": 82.54}, "sites": [["La", "2i", 0.2527, 0.484, 0.3815], ["La", "2i", 0.2583, 0.4741, 0.8801], ["La", "2i", 0.4622, 0.9958, 0.2522], ["Sb", "1a", 0, 0, 0], ["Sb", "1b", 0, 0, 0.5], ["O", "2i", 0.0738, 0.6861, 0.602], ["O", "2i", 0.0756, 0.6904, 0.0525], ["O", "2i", 0.0799, 0.9506, 0.263], ["O", "2i", 0.2775, 0.0616, 0.5136], ["O", "2i", 0.2793, 0.0614, 0.9566], ["O", "2i", 0.4346, 0.3594, 0.1646], ["O", "2i", 0.4469, 0.3659, 0.6551]], "relaxed_in": "r²SCAN", "starting_structure": "a guess, made by putting other elements into another crystal's structure, and relaxing or resizing it with learned potentials"}, "values": {"bulk_modulus_GPa": 142, "shear_modulus_GPa": 64.4, "young_modulus_GPa": 168, "poisson_ratio": 0.3, "elastically_stable": true, "elastic_constants_GPa": {"C11": 232, "C12": 100, "C13": 108, "C22": 207, "C23": 93.0, "C33": 244, "C44": 62.4, "C55": 78.9, "C66": 58.1, "C14": 3.8, "C15": -0.9, "C16": 0.5, "C24": 2.6, "C25": -6.2, "C26": 5.0, "C34": 12.4, "C35": 3.1, "C36": -1.1, "C45": -4.7, "C46": -5.1, "C56": 8.2}, "density_g_per_cm3": 6.41, "hydrostatic_bulk_modulus_GPa": 141, "bulk_modulus_bounds_GPa": [141, 143], "shear_modulus_bounds_GPa": [63.4, 65.3], "universal_anisotropy_index": 0.16, "bulk_over_shear_modulus": 2.21, "young_moduli_along_x_y_z_GPa": [164, 152, 178], "linear_compressibilities_along_x_y_z_per_TPa": [2.09, 2.89, 2.1], "longitudinal_sound_speed_km_per_s": 5.96, "transverse_sound_speed_km_per_s": 3.17, "mean_sound_speed_km_per_s": 3.54, "debye_temperature_K": 425, "minimum_lattice_thermal_conductivity_W_per_m_K": 1.1}, "ground_state": {"method": "r²SCAN", "program": "dft", "energy_above_hull_meV_per_atom": 16, "magnetic_order": "none"}, "notes_on_the_results": {"notes": ["The remaining notes are on the crystal's structure and ground state.", "The crystal lies 16 meV per atom above another structure of this formula, one from the Materials Project in space group Cmcm."]}, "run_times": {"this_property": ["r²SCAN relaxation in a fixed cell for the elastic constants, 13 runs (22 atoms, 72 k-points): from 11 s (3 steps) to 69 s (5 steps) on 16 vCPUs, summing to 8.9 min."]}}